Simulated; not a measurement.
{"formula": "SnCl2", "space_group": "Pnma", "property": "the band gap in LAK, TASK, mTASK or HLE17, semilocal stand-ins for a hybrid", "method": {"name": "a meta-GGA made for gaps, starting from the crystal as relaxed in r²SCAN+rVV10", "program": "VASP 6.6.1", "settings": {"functional": "TASK"}, "run_in": "TASK", "in_general": "Each meta-GGA is self-consistent on the ground state's structure and magnetic order, without spin–orbit coupling. In our tests against measured gaps, mean errors for s–p semiconductors and wide-gap insulators were: TASK +0.1 and −0.5 eV, mTASK +0.4 and +0.5, LAK −0.2 and −2.4, HLE17 −0.3 and −1.7, and r²SCAN −0.6 and −2.5. All were low for oxides with empty d shells, and TASK averaged −0.7 in oxides and fluorides. VASP gives the levels, and our own scripts find the band edges. Any check in GPAW calls Libxc through a wrapper of our own for LAK and HLE17, and makes some of its PAW files afresh."}, "values": {"band_gap_in_TASK_in_eV": 4.41, "excess_of_the_least_direct_gap_over_the_band_gap_in_TASK_in_eV": 0.16}, "structure": {"cell": {"a": 7.828, "b": 4.315, "c": 9.305}, "sites": [["Sn", "4c", 0.2306, 0.25, 0.0708], ["Cl", "4c", 0.0226, 0.25, 0.848], ["Cl", "4c", 0.143, 0.25, 0.4222]], "relaxed_in": "r²SCAN+rVV10", "starting_structure": "a measured one from the Crystallography Open Database"}, "notes_on_the_results": {"notes": ["Band gap in TASK, by VASP, on the structure that r²SCAN+rVV10 gave: 4.41 eV, indirect, from a point near k = (0, 0.29, 0) to a point near k = (0.36, 0, 0.41). The least direct gap is 4.58 eV, at a point near k = (0.37, 0, 0.22). Here k is in the reciprocal axes of the conventional cell.", "Band gap in r²SCAN+rVV10 itself, by our DFT code in the ground state: 3.37 eV, indirect, from a point near k = (0, 0.33, 0) to the zone-boundary point k = (0.5, 0, 0.5)."]}, "run_times": {"this_calculation": ["VASP, TASK ground state and band-edge search (12 atoms, 36 k-points): 4.1 min on 16 vCPUs (AMD EPYC)."]}}